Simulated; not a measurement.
{"formula": "CaVAsO6", "space_group": "P-31c", "property": "elastic stiffness", "method": {"name": "r²SCAN, from the stresses under strains of about 1% with the atoms relaxed, at 0 K", "program": "dft", "known_error": "In our tests of r²SCAN on semiconductors and insulators without moments, the bulk modulus was typically 6% from the measured one (167 crystals), and the shear modulus 4%, mostly too high (57)."}, "notes": ["The constants are the independent ones, in Voigt's notation, with x along a and y in the plane of a and b.", "The first three moduli are a polycrystal's, as Hill's means of Reuss's and Voigt's bounds, and they give the sound speeds and the Debye temperature. The hydrostatic bulk modulus is a single crystal's, in the limit of zero pressure. The minimum conductivity is Cahill's estimate of what vibrations alone would carry in the same solid fully disordered, at high temperature, and isn't the crystal's.", "An elastically stable crystal can still have unstable vibrations.", "The remaining notes are on the crystal's structure and ground state.", "The gap in r²SCAN is typically 20 to 30% too narrow, by our tests."], "structure": {"cell": {"a": 4.913, "c": 10.053}, "sites": [["Ca", "2b", 0, 0, 0], ["V", "2c", "1/3", "2/3", 0.25], ["As", "2d", "2/3", "1/3", 0.25], ["O", "12i", 0.0067, 0.383, 0.6476]], "relaxed_in": "r²SCAN", "starting_structure": "a calculated one from the Alexandria database"}, "values": {"bulk_modulus_GPa": 125, "shear_modulus_GPa": 55.4, "young_modulus_GPa": 145, "poisson_ratio": 0.31, "elastically_stable": true, "elastic_constants_GPa": {"C11": 279, "C12": 143, "C13": 62.4, "C33": 139, "C44": 47.9, "C15": 23.3}, "density_g_per_cm3": 4.14, "hydrostatic_bulk_modulus_GPa": 113, "bulk_modulus_bounds_GPa": [113, 137], "shear_modulus_bounds_GPa": [49.4, 61.5], "universal_anisotropy_index": 1.4, "bulk_over_shear_modulus": 2.25, "young_moduli_along_x_y_z_GPa": [174, 174, 121], "linear_compressibilities_along_x_y_z_per_TPa": [1.51, 1.51, 5.84], "longitudinal_sound_speed_km_per_s": 6.93, "transverse_sound_speed_km_per_s": 3.66, "mean_sound_speed_km_per_s": 4.09, "debye_temperature_K": 537, "minimum_lattice_thermal_conductivity_W_per_m_K": 1.5}, "ground_state": {"method": "r²SCAN", "program": "dft", "energy_above_hull_meV_per_atom": 62, "magnetic_order": "none"}, "run_times": {"this_property": ["r²SCAN relaxation in a fixed cell for the elastic constants, 5 runs (18 atoms, 108 k-points): from 8 s (4 steps) to 14 s (6 steps) on 16 vCPUs (AMD EPYC), summing to 62 s."]}}